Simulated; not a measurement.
{"formula": "Na3LiZn2H8", "space_group": "P-3m1", "property": "spin–orbit splittings at the band edges", "method": {"name": "r²SCAN with spin–orbit coupling", "program": "dft", "known_error": "In our tests on 11 semiconductors with no atom heavier than tellurium, r²SCAN's split-off energies were typically 5% under the measured ones (in Carrier and Wei, arXiv:cond-mat/0403409), while its gaps are usually too narrow, and its spin splittings have had only one test against measurement (Sakano et al., arXiv:1205.3005)."}, "notes": ["The bands, and so the gap, were made self-consistent with spin–orbit coupling, with no atom moved.", "The crystal has an inversion, which with time reversal keeps every level twofold, so no band's spins are split.", "Coordinates of k are in the reciprocal axes of the conventional cell.", "The remaining notes are on the crystal's structure and ground state.", "The gap in r²SCAN is typically 20 to 30% too narrow, by our tests."], "values": {"r²SCAN_gap_without_the_coupling_eV": 4.58, "r²SCAN_gap_with_the_coupling_eV": 4.58, "valence_top_at": "near k = (0.26, 0.26, 0.5)", "conduction_bottom_at": "M", "valence_spin_splitting_meV": 0, "valence_spin_splitting_coefficient_α_eV_Å": 0, "conduction_spin_splitting_meV": 0, "conduction_spin_splitting_coefficient_α_eV_Å": 0}, "structure": {"cell": {"a": 5.26, "c": 6.628}, "sites": [["Na", "1a", 0, 0, 0], ["Na", "2d", "1/3", "2/3", 0.3431], ["Li", "1b", 0, 0, 0.5], ["Zn", "2d", "1/3", "2/3", 0.7828], ["H", "2d", "1/3", "2/3", 0.0206], ["H", "6i", 0.1681, 0.8319, 0.6828]], "relaxed_in": "r²SCAN", "starting_structure": "a calculated one from the Alexandria database"}, "ground_state": {"method": "r²SCAN", "program": "dft", "energy_above_hull_meV_per_atom": 3, "magnetic_order": "none"}, "notes_on_the_results": {"notes": ["Without the coupling, neither edge is a threefold level that lies clear of the other bands, so no split-off energy is given."]}, "run_times": {"this_property": ["r²SCAN+SOC single point with band energies (14 atoms, 72 k-points, with a search for the band edges over many further k-points): 8 s on 16 vCPUs (Intel Xeon)."]}}